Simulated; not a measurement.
{"formula": "Pt2Ag13", "space_group": "P-1", "property": "plasma frequency and Fermi velocity", "method": {"name": "r²SCAN", "program": "The DFT code and BoltzTraP2 26.3.1", "known_error": "In our tests on 28 metals, its plasma frequencies missed the measured ones by 13% in the median and were mostly too high, most of all in the magnets Fe and FeSn, at 1.7 and 2.6 times the measured."}, "notes": ["BoltzTraP2 interpolated the bands from 9622 irreducible k-points. The sums over the Fermi surface are at 300 K, without spin–orbit coupling. The plasma frequency is Drude's, unscreened. All electrons are taken to have one mean free path λ, which isn't calculated. Correlations that make electrons heavier are left out."], "structure": {"cell": {"a": 4.988, "b": 7.044, "c": 7.626, "alpha": 72.39, "beta": 84.02, "gamma": 90.47}, "sites": [["Pt", "2i", 0.0653, 0.1294, 0.5999], ["Ag", "1a", 0, 0, 0], ["Ag", "2i", 0.1325, 0.2636, 0.2045], ["Ag", "2i", 0.199, 0.3952, 0.8], ["Ag", "2i", 0.2627, 0.5308, 0.4017], ["Ag", "2i", 0.333, 0.6637, 0.999], ["Ag", "2i", 0.3984, 0.8001, 0.5975], ["Ag", "2i", 0.4672, 0.9316, 0.2016]], "relaxed_in": "r²SCAN", "starting_structure": "a calculated one from the Alexandria database"}, "values": {"plasma_frequency_eV": 6.18, "rms_fermi_velocity_1e5_m_per_s": 9.72, "resistivity_times_mean_free_path_1e-16_ohm_m2": 13.2, "lowest_plasma_frequency_eV": 5.64, "highest_plasma_frequency_eV": 6.73, "resistivity_times_mean_free_path_along_best_axis_1e-16_ohm_m2": 11.5, "resistivity_times_mean_free_path_along_worst_axis_1e-16_ohm_m2": 15.2}, "ground_state": {"method": "r²SCAN", "program": "dft", "energy_above_hull_meV_per_atom": 10, "magnetic_order": "none"}, "notes_on_the_results": {"notes": ["The plasma frequency is 6.73 eV at 13° from a, 6.11 at 14° from [01−1] and 5.64 at 15° from [011], with a root mean square of 6.18. On their own k-mesh, these sums have 0.26 states per eV and atom at the Fermi level.", "The resistivity times λ is 11.5 × 10⁻¹⁶ Ω m² at 15° from a, 13.3 at 16° from [01−1] and 15.2 at 16° from [1−1−1], with a harmonic mean of 13.2."]}, "run_times": {"this_property": ["r²SCAN single point with band energies, 28 runs (15 atoms, 192 k-points): from 31 s to 1.9 min (both of those: bands at 641 k-points) on 16 vCPUs, summing to 32 min.", "BoltzTraP2, band interpolation and Boltzmann transport, 4 runs (15 atoms, 7 bands): from 13 s (152 irreducible k-points) to 78 s (3,121 irreducible k-points) on 4 vCPUs (AMD EPYC), summing to 2.0 min.", "BoltzTraP2, band interpolation and Boltzmann transport (15 atoms, 7 bands, 9,622 irreducible k-points): 4.0 min on 32 vCPUs (AMD EPYC).", "Together these used 11 vCPU-hours."]}}